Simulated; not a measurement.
{"formula": "CaMgIn4S8", "space_group": "R3m", "property": "elastic stiffness", "method": {"name": "r²SCAN, from the stresses under strains of about 1% with the atoms relaxed, at 0 K", "program": "dft", "known_error": "In our tests of r²SCAN on semiconductors and insulators without moments, the bulk modulus was typically 6% from the measured one (167 crystals), and the shear modulus 4%, mostly too high (57)."}, "notes": ["The constants are the independent ones, in Voigt's notation, with x along a and y in the plane of a and b.", "The first three moduli are a polycrystal's, as Hill's means of Reuss's and Voigt's bounds, and they give the sound speeds and the Debye temperature. The hydrostatic bulk modulus is a single crystal's, in the limit of zero pressure. The minimum conductivity is Cahill's estimate of what vibrations alone would carry in the same solid fully disordered, at high temperature, and isn't the crystal's.", "An elastically stable crystal can still have unstable vibrations."], "caution": "Some of these results are doubtful; see the notes after them.", "values": {"bulk_modulus_GPa": 66.9, "shear_modulus_GPa": 16.8, "young_modulus_GPa": 46.5, "poisson_ratio": 0.38, "elastically_stable": true, "elastic_constants_GPa": {"C11": 101, "C12": 57.0, "C13": 47.5, "C33": 96.4, "C44": 14.6, "C14": 10.2}, "density_g_per_cm3": 3.92, "hydrostatic_bulk_modulus_GPa": 66.7, "bulk_modulus_bounds_GPa": [66.7, 67.0], "shear_modulus_bounds_GPa": [13.5, 20.1], "universal_anisotropy_index": 2.4, "bulk_over_shear_modulus": 3.98, "young_moduli_along_x_y_z_GPa": [47.3, 47.3, 67.9], "linear_compressibilities_along_x_y_z_per_TPa": [4.55, 4.55, 5.89], "longitudinal_sound_speed_km_per_s": 4.77, "transverse_sound_speed_km_per_s": 2.07, "mean_sound_speed_km_per_s": 2.34, "debye_temperature_K": 243, "minimum_lattice_thermal_conductivity_W_per_m_K": 0.6}, "structure": {"cell": {"a": 7.781, "c": 18.93}, "sites": [["Ca", "3a", 0, 0, 0], ["Mg", "3a", 0, 0, 0.3747], ["In", "3a", 0, 0, 0.7592], ["In", "9b", 0.1617, 0.8383, 0.2141], ["S", "3a", 0, 0, 0.1391], ["S", "3a", 0, 0, 0.623], ["S", "9b", 0.1537, 0.8463, 0.4651], ["S", "9b", 0.1844, 0.8156, 0.9586]], "relaxed_in": "r²SCAN", "starting_structure": "a calculated one from the Alexandria database"}, "ground_state": {"method": "r²SCAN", "program": "dft", "energy_above_hull_meV_per_atom": 55, "magnetic_order": "none"}, "notes_on_the_results": {"notes": ["The crystal is so anisotropic that its polycrystal's shear modulus, and what follows from that, is only a rough guide.", "The remaining notes are on the crystal's structure and ground state.", "At its size, the gap in r²SCAN is typically 20 to 40% too narrow, by our tests, and can be under half the real one."]}, "run_times": {"this_property": ["r²SCAN relaxation in a fixed cell for the elastic constants, 5 runs (14 atoms, 4×4×4 k-mesh): from 9 s (4 steps) to 22 s (6 steps) on 16 vCPUs (AMD EPYC), summing to 95 s."]}}